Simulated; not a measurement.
{"material": "amorphous SiO₂/largely crystalline HfO₂ with an oxide layer of 75% Ta and 25% Mg", "family": "dipole layers between amorphous silica and largely crystalline hafnia", "design": {"dopant": "Mg", "codopant": "Ta", "share": 75}, "added_cations_1e14_per_cm2": {"Mg": 1.81, "Ta": 5.44}, "method": "Learned potentials made this structure. NEP89 quenched the two films, and PET-MAD relaxed them, and then, with every mass set to 25 u, melted the middle of the stack at 5000 K, held it at 3200 K for 4.5 ps, cooled it to 1400 K in 9 ps and then to 100 K, and relaxed it. r²SCAN at 500 eV (PAW, Γ point, dipole correction) then relaxed it for up to 12 steps, towards 0.12 eV/Å. Atoms tagged 0 stayed where the potentials put them, and those tagged 2 moved as one body. The undoped stacks' and crystalline oxides' values were calculated beforehand in the DFT code, with the same PAW files. A threshold shift is the vacuum step of a blank, which is the same stack with a layer of HfO₂, less this stack's.", "check_against_measurements": "This method missed its check: for six elements, differences between mean shifts were 0.32 V off, where 0.25 was allowed and predicting no change gives 0.44. That supports a large change's direction, and not its size. The other quantities are unchecked.", "limits": "There is no silicon channel, gate metal or fixed charge, and the layer was put at the interface by hand. The potentials have no explicit long-range electrostatics. PET-MAD's energies favour large dipoles more than r²SCAN's do, so it probably exaggerates differences between layers. The slab's free faces can set its gap. The melt's height is fixed by an assumed volume for each oxide, which the added thickness mostly repeats.", "note": "This is one small glass. Its step scatters from glass to glass by 0.6 to 1.2 V, depending on the layer, so only the mean of many is a prediction. A state's shares are as the DFT code divides it among the atoms, and another division would give other shares.", "zero_of_the_shifts": "The blank only adds HfO₂ to HfO₂, which should shift nothing, yet its vacuum step lies 0.26 ± 0.05 V from that of the stack with no layer, for an unknown cause. So the zero of these shifts is unsure by about that much, and those from the blank were mostly more negative than the measured ones. This layer's mean shift is negative from the blank and positive from the stack with no layer, so the calculation doesn't show which way it moves a threshold.", "threshold_shift_of_all_cells_V": {"mean": -0.148, "standard_error": 0.067, "cells": 127, "mean_from_the_stack_with_no_layer": 0.116}, "r2SCAN": {"vacuum_step_hafnia_less_silica_eV": -0.761, "slab_gap_eV": 3.001, "highest_filled_state_shares": {"O": 0.93, "Si": 0.0, "Hf": 0.07, "Ta": 0.0, "Mg": 0.0}, "lowest_empty_state_shares": {"O": 0.37, "Si": 0.02, "Hf": 0.01, "Ta": 0.6, "Mg": 0.0}, "threshold_shift_V": -0.899, "largest_force_left_eV_per_angstrom": 1.372, "dopants": {"Mg": {"effective_coordination_number": 3.62, "oxygen_bond_angstrom": 1.999, "share_of_its_oxygens_on_Si": 0.5, "share_of_its_oxygens_on_Hf": 0.38}, "Ta": {"effective_coordination_number": 5.44, "oxygen_bond_angstrom": 1.968, "share_of_its_oxygens_on_Si": 0.33, "share_of_its_oxygens_on_Hf": 0.56}}, "Si_O_Si_bridges": 42, "oxygens_on_one_Si": 12, "O_O_bonds": 0}, "structure_from_the_learned_potentials": {"cell_angstrom": [10.5, 10.5, 29.0], "elements": "O O O O O O Si O O O O Si O Si O O O O O O Si Si O O O Si O O Si Si O O Si O O O Si Si O O O Si O Si O Si O O O O O Si Si Si O O Si Si O Si O Si O Si O O O Si O O O Si O Hf Hf O O Hf O Hf Hf O O Hf O O Hf O O O O O Hf Hf Hf O O O O O O Hf O Hf O O O Hf O Hf O Hf Hf Hf O O Hf O O O O O O Hf O O O O O O O O Hf O O O Hf Hf O O Hf Hf O O O Ta Ta Ta Mg Ta O O O Ta Ta O O O O O O O O O Mg O O O O", "tags": "0111001010010010101010111001010000101100101101000110011100100100110111011222112211222222211111112221222212221112211111212111122211211221212221111111111111111111111111111", "positions_angstrom": [[5.513, 0.102, 5.405], [9.344, 1.069, 9.795], [3.008, 5.46, 12.607], [6.281, 7.042, 10.141], [1.048, 9.253, 6.169], [4.401, 6.578, 8.294], [4.335, 3.534, 9.504], [0.268, 1.223, 5.364], [3.656, 0.2, 11.653], [9.171, 1.807, 7.35], [7.974, 6.078, 5.236], [1.842, 8.683, 17.052], [6.774, 4.021, 6.214], [9.333, 6.546, 7.978], [5.906, 0.882, 12.373], [2.059, 8.61, 8.483], [9.724, 8.348, 11.934], [5.366, 3.629, 8.296], [9.494, 6.692, 9.633], [2.837, 3.448, 8.856], [5.135, 7.675, 9.217], [8.251, 4.642, 6.015], [4.479, 4.723, 10.591], [8.088, 6.34, 11.854], [5.189, 3.552, 12.891], [6.03, 10.327, 8.42], [4.247, 4.987, 6.252], [6.06, 0.09, 10.011], [10.263, 1.562, 8.503], [2.424, 8.251, 10.009], [8.074, 7.434, 7.423], [4.642, 2.486, 5.997], [9.298, 1.867, 5.73], [9.106, 3.44, 5.293], [10.12, 2.366, 12.01], [2.879, 0.58, 5.904], [5.004, 0.829, 11.033], [1.725, 5.605, 11.559], [4.71, 0.629, 7.879], [7.489, 8.835, 5.309], [10.486, 2.872, 15.675], [4.408, 0.924, 6.289], [0.221, 5.973, 12.035], [2.039, 0.303, 11.519], [7.22, 0.104, 7.366], [4.517, 4.9, 12.208], [5.75, 8.758, 8.182], [9.016, 5.047, 7.404], [2.831, 7.26, 6.348], [1.782, 1.538, 10.505], [1.661, 9.35, 10.905], [1.318, 0.357, 6.285], [1.547, 7.996, 7.075], [1.627, 3.024, 9.857], [2.05, 6.743, 10.442], [1.61, 4.121, 10.992], [7.268, 7.373, 5.99], [4.265, 6.544, 6.672], [6.429, 8.48, 12.335], [5.257, 3.793, 6.683], [1.049, 0.831, 7.822], [6.613, 6.968, 11.72], [5.643, 7.14, 6.029], [7.098, 10.354, 5.754], [4.63, 2.217, 10.372], [4.035, 8.379, 10.176], [0.276, 7.023, 7.358], [8.899, 1.642, 11.252], [5.556, 6.083, 12.553], [0.285, 3.018, 8.99], [8.124, 0.929, 5.092], [9.542, 6.9, 11.307], [1.283, 1.7, 19.287], [0.503, 1.937, 23.477], [0.503, 7.192, 23.475], [5.756, 3.09, 23.899], [7.67, 1.195, 16.903], [2.875, 1.47, 17.782], [9.257, 8.342, 23.9], [9.254, 9.777, 22.372], [0.394, 10.408, 19.533], [9.105, 9.869, 20.261], [2.248, 8.34, 23.901], [7.503, 7.193, 23.48], [7.503, 0.688, 21.891], [4.002, 0.688, 21.889], [2.253, 4.526, 22.379], [5.754, 8.341, 23.908], [9.254, 5.899, 23.849], [5.739, 4.588, 20.243], [4.358, 0.111, 18.401], [8.948, 7.737, 16.635], [7.658, 8.202, 19.82], [7.472, 6.302, 16.894], [6.348, 0.628, 18.554], [9.47, 7.428, 20.109], [7.507, 3.414, 22.084], [4.003, 5.939, 21.893], [0.506, 5.93, 21.896], [9.082, 5.269, 16.137], [0.505, 3.405, 22.086], [4.003, 7.19, 23.48], [5.75, 0.65, 23.846], [2.252, 9.775, 22.37], [7.614, 2.595, 11.612], [0.503, 8.654, 22.077], [2.256, 5.897, 23.85], [5.755, 4.53, 22.374], [2.706, 1.781, 15.849], [4.002, 8.924, 19.564], [2.697, 7.259, 19.855], [5.753, 9.778, 22.376], [9.257, 4.528, 22.378], [7.568, 4.026, 19.526], [0.266, 5.521, 18.271], [9.412, 4.385, 20.3], [0.503, 3.573, 19.14], [5.917, 9.733, 20.191], [2.251, 3.087, 23.907], [7.0, 2.154, 19.513], [4.004, 3.413, 22.089], [9.971, 10.353, 17.78], [4.177, 5.094, 17.871], [4.092, 5.728, 19.767], [1.146, 0.378, 12.89], [9.252, 0.647, 23.844], [4.004, 8.661, 22.091], [0.503, 0.681, 21.892], [6.821, 0.74, 14.446], [8.278, 8.986, 14.47], [7.502, 5.94, 21.896], [6.469, 3.308, 15.207], [8.708, 9.938, 16.454], [9.254, 3.089, 23.904], [5.751, 5.899, 23.848], [7.54, 6.345, 18.82], [7.504, 1.944, 23.473], [0.747, 6.65, 19.932], [7.502, 8.662, 22.089], [2.252, 0.645, 23.842], [4.002, 1.94, 23.475], [8.481, 3.034, 16.298], [2.185, 9.708, 20.227], [2.031, 4.746, 20.163], [3.731, 4.324, 15.413], [6.712, 2.446, 13.385], [7.326, 9.889, 13.198], [1.926, 3.504, 15.599], [10.386, 9.338, 13.444], [10.477, 1.918, 13.844], [7.341, 9.316, 18.038], [0.815, 7.881, 18.1], [9.306, 3.134, 18.134], [0.065, 6.544, 16.651], [5.213, 3.986, 16.589], [5.702, 6.052, 16.065], [1.458, 5.536, 15.814], [1.912, 10.216, 17.531], [1.006, 8.191, 15.716], [1.897, 3.396, 17.586], [3.325, 8.058, 17.198], [8.629, 0.284, 12.187], [1.545, 3.02, 13.782], [5.266, 7.359, 19.585], [3.677, 6.335, 16.323], [8.588, 2.667, 14.117], [9.964, 0.341, 14.843], [7.044, 4.22, 17.47], [4.836, 2.403, 17.527]]}, "structure_after_r2SCAN": {"cell_angstrom": [10.5, 10.5, 29.0], "elements": "O O O O O O Si O O O O Si O Si O O O O O O Si Si O O O Si O O Si Si O O Si O O O Si Si O O O Si O Si O Si O O O O O Si Si Si O O Si Si O Si O Si O Si O O O Si O O O Si O Hf Hf O O Hf O Hf Hf O O Hf O O Hf O O O O O Hf Hf Hf O O O O O O Hf O Hf O O O Hf O Hf O Hf Hf Hf O O Hf O O O O O O Hf O O O O O O O O Hf O O O Hf Hf O O Hf Hf O O O Ta Ta Ta Mg Ta O O O Ta Ta O O O O O O O O O Mg O O O O", "tags": "0111001010010010101010111001010000101100101101000110011100100100110111011222112211222222211111112221222212221112211111212111122211211221212221111111111111111111111111111", "positions_angstrom": [[5.513, 0.102, 5.405], [9.41, 0.953, 9.763], [3.061, 5.514, 12.558], [6.347, 7.096, 10.123], [1.048, 9.253, 6.169], [4.401, 6.578, 8.294], [4.336, 3.575, 9.504], [0.268, 1.223, 5.364], [3.864, 0.173, 11.571], [9.171, 1.807, 7.35], [7.974, 6.078, 5.236], [2.438, 9.155, 16.214], [6.774, 4.021, 6.214], [9.333, 6.546, 7.978], [6.049, 1.029, 12.358], [2.059, 8.61, 8.483], [9.923, 8.297, 12.032], [5.366, 3.629, 8.296], [9.502, 6.711, 9.632], [2.837, 3.448, 8.856], [5.158, 7.664, 9.216], [8.251, 4.642, 6.015], [4.507, 4.813, 10.535], [8.119, 6.427, 11.866], [5.349, 3.698, 12.797], [6.03, 10.327, 8.42], [4.247, 4.987, 6.252], [6.173, 0.162, 9.979], [10.263, 1.562, 8.503], [2.445, 8.243, 10.005], [8.074, 7.434, 7.423], [4.642, 2.486, 5.997], [9.298, 1.867, 5.73], [9.106, 3.44, 5.293], [10.338, 2.29, 11.829], [2.879, 0.58, 5.904], [5.166, 0.92, 11.017], [1.749, 5.591, 11.541], [4.71, 0.629, 7.879], [7.489, 8.835, 5.309], [10.934, 3.091, 15.456], [4.408, 0.924, 6.289], [0.222, 5.87, 12.01], [2.274, 0.343, 11.453], [7.22, 0.104, 7.366], [4.592, 5.006, 12.151], [5.75, 8.758, 8.182], [9.016, 5.047, 7.404], [2.831, 7.26, 6.348], [1.936, 1.504, 10.4], [1.774, 9.376, 10.951], [1.318, 0.357, 6.285], [1.547, 7.996, 7.075], [1.649, 3.001, 9.854], [2.004, 6.756, 10.429], [1.692, 4.113, 10.97], [7.268, 7.373, 5.99], [4.265, 6.544, 6.672], [6.576, 8.624, 12.294], [5.257, 3.793, 6.683], [1.049, 0.831, 7.822], [6.666, 7.101, 11.713], [5.643, 7.14, 6.029], [7.098, 10.354, 5.754], [4.698, 2.292, 10.39], [4.051, 8.33, 10.184], [0.276, 7.023, 7.358], [9.036, 1.571, 11.218], [5.536, 6.27, 12.512], [0.277, 3.002, 9.03], [8.124, 0.929, 5.092], [9.601, 6.898, 11.318], [1.73, 2.166, 18.782], [1.145, 2.727, 23.128], [1.146, 7.982, 23.126], [6.398, 3.88, 23.55], [8.214, 1.719, 16.682], [3.376, 1.862, 17.355], [9.899, 9.132, 23.551], [9.896, 10.567, 22.023], [0.899, 10.856, 19.168], [9.62, 10.64, 19.954], [2.891, 9.129, 23.553], [8.145, 7.983, 23.132], [8.145, 1.478, 21.542], [4.645, 1.478, 21.54], [2.896, 5.316, 22.03], [6.396, 9.131, 23.559], [9.896, 6.689, 23.5], [6.361, 5.311, 19.911], [4.879, 0.582, 18.055], [9.548, 8.179, 16.281], [8.297, 8.811, 19.508], [8.019, 6.835, 16.558], [6.864, 1.284, 18.255], [10.294, 8.317, 19.487], [8.149, 4.204, 21.735], [4.646, 6.729, 21.545], [1.149, 6.72, 21.547], [9.523, 5.687, 15.8], [1.147, 4.195, 21.738], [4.645, 7.98, 23.131], [6.393, 1.44, 23.497], [2.895, 10.565, 22.021], [7.823, 2.621, 11.506], [1.146, 9.444, 21.728], [2.898, 6.687, 23.501], [6.397, 5.32, 22.026], [3.378, 2.28, 15.438], [4.637, 9.635, 19.473], [3.33, 7.959, 19.38], [6.395, 10.568, 22.027], [9.899, 5.318, 22.029], [8.192, 4.661, 19.232], [0.854, 6.016, 17.806], [10.068, 5.116, 19.944], [1.08, 4.12, 18.75], [6.543, 10.451, 19.915], [2.894, 3.877, 23.558], [7.504, 2.814, 19.201], [4.646, 4.203, 21.74], [10.562, 10.607, 17.433], [4.77, 5.771, 17.488], [4.737, 6.415, 19.38], [1.505, 0.506, 12.867], [9.895, 1.437, 23.495], [4.647, 9.451, 21.742], [1.145, 1.47, 21.543], [7.007, 1.222, 14.383], [7.802, 9.284, 14.801], [8.145, 6.73, 21.547], [6.945, 3.822, 14.957], [9.094, 10.348, 16.245], [9.896, 3.879, 23.555], [6.394, 6.689, 23.499], [8.2, 6.947, 18.518], [8.146, 2.734, 23.124], [1.429, 7.216, 19.4], [8.145, 9.451, 21.74], [2.894, 1.435, 23.494], [4.645, 2.73, 23.126], [8.986, 3.564, 16.036], [2.792, 10.403, 19.88], [2.654, 5.406, 19.766], [4.202, 4.829, 15.122], [6.986, 2.71, 13.308], [7.338, 10.088, 13.228], [2.423, 3.906, 15.172], [10.932, 9.371, 13.29], [10.774, 2.08, 13.697], [7.846, 9.853, 17.828], [1.687, 8.197, 17.381], [9.814, 3.713, 17.884], [0.623, 6.997, 16.135], [5.711, 4.508, 16.349], [6.348, 6.483, 15.622], [1.704, 5.813, 15.151], [2.504, 10.649, 16.849], [1.348, 8.642, 15.011], [2.392, 3.869, 17.138], [3.902, 8.605, 15.914], [8.764, 0.249, 12.199], [1.841, 3.204, 13.479], [5.882, 8.044, 19.217], [4.431, 6.848, 15.588], [8.966, 2.911, 13.934], [10.143, 0.447, 14.554], [7.518, 4.781, 17.22], [5.374, 2.915, 17.296]]}, "run_times": ["melt and quench of 2 cells with the learned potential PET-MAD, 64 runs (169 atoms): 2,224 to 4,476 s each on 4 vCPUs (AMD EPYC, Intel Xeon).", "r²SCAN relaxation, 128 runs (169 atoms): 119 to 1,225 s each on 16 vCPUs (AMD EPYC, Intel Xeon).", "HSE06 single point, 4 runs (169 atoms): 440 to 830 s each on 16 vCPUs (AMD EPYC, Intel Xeon)."]}